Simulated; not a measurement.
{"formula": "PuF5", "space_group": "I4/m", "property": "band gap", "method": {"name": "HSE06, without phonons or spin–orbit coupling", "program": "dft", "known_error": "We have no test on such magnets, and in our tests on four magnetic dioxides of actinides HSE06 missed the measured gap by 0.3 eV on average."}, "notes": ["Whether the gap is direct is judged in the zone of the magnetic cell, which is twice as large as the crystal's primitive cell and folds its bands.", "Spin–orbit coupling, which is left out, splits a partly filled f shell, and may change this gap markedly.", "The remaining notes are on the crystal's structure and ground state.", "A partly filled 5f shell has several states in r²SCAN, and a calculation can end in one that is up to 0.1 eV per atom above the lowest, with another gap and another ranking of the magnetic orders.", "r²SCAN puts the filled 5f levels of plutonium too high and the empty ones too low, so the real gap may be much wider than r²SCAN's, as it was by 1.5 to 2 eV in our tests of three dioxides.", "r²SCAN+rVV10 can choose the wrong magnetic order, or give one to a crystal that really has none."], "caution": "The crystal's structure or ground state is in some doubt; see the notes after the results.", "values": {"band_gap_eV": 3.68, "gap_type": "direct", "least_direct_gap_eV": 3.68, "band_gap_with_spin_orbit_eV": null}, "structure": {"cell": {"a": 6.314, "c": 4.419}, "sites": [["Pu", "2a", 0, 0, 0], ["F", "2b", 0, 0, 0.5], ["F", "8h", 0.1104, 0.2974, 0]], "relaxed_in": "r²SCAN+rVV10", "starting_structure": "a calculated one, made by putting other elements into a structure from the Materials Project or the Crystallography Open Database and relaxing it with the learned potential PET-OMat"}, "ground_state": {"method": "r²SCAN+rVV10", "program": "dft", "energy_above_hull_meV_per_atom": 2, "band_gap_eV": 1.5, "band_gap_with_spin_orbit_eV": 1.5, "magnetic_order": "antiferromagnetic"}, "notes_on_the_results": {"notes": ["HSE06 with spin–orbit coupling isn't set up here for magnets. The change that the coupling makes in r²SCAN+rVV10 would leave a gap of 3.68 eV, but what it does to this partly filled shell there needn't hold in HSE06.", "The remaining notes are on the crystal's structure and ground state.", "The ground state's moments on plutonium are the spins alone, without the orbital moments that spin–orbit coupling brings. The real moments on plutonium, and their order, may be quite different, or they may vanish."]}, "run_times": {"this_property": ["HSE06 single point with band energies, 2 runs (12 atoms, 60 k-points, bands at 7 k-points, spin-polarised): 7.8 to 12 min each on 16 vCPUs (Intel Xeon).", "PBEsol+U single point, 2 runs (12 atoms, 18 k-points, spin-polarised): 7 to 8 s each on 4 vCPUs (Intel Xeon).", "PBEsol+U search for the lowest filling of the orbitals (12 atoms, 18 k-points, spin-polarised, light settings): 26 s on 4 vCPUs (Intel Xeon).", "Together these used 5.2 vCPU-hours."]}}